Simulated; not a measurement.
{"formula": "Hf2Cr4Si5", "space_group": "Ibam", "property": "electric field gradients and quadrupole couplings", "method": {"name": "r²SCAN", "program": "dft", "known_error": "In our tests on 74 crystals, none a known magnet or with a U, 83 quadrupole couplings lay typically 10% from the measured ones, but small ones can be far off, and in four salts with nearly degenerate d orbitals Fe's Mössbauer splittings were mostly 1.6 to 3 times too large."}, "notes": ["The gradients are for atoms at rest. Vzz is the tensor's principal value of largest size. A coupling is the size of eQVzz/h, for the isotope's tabulated quadrupole moment Q (Stone, IAEA, INDC(NDS)-0833, 2021). A site's number counts its element's sites in the structure's order.", "Spin–orbit coupling is left out, which can move the gradients at and beside Hf. In our tests it moved some heavy elements' by next to nothing, and Bi's in Bi₂Se₃ by over half.", "The gradients are those of the magnetic state, whose order, uneven filling of the orbitals or slight distortion can give a site a gradient or an asymmetry that the structure's symmetry forbids. Where it makes a site's atoms differ, the largest is given. An NQR line leaves out the hyperfine field of that order, which would split it.", "The remaining notes are on the crystal's structure and ground state.", "r²SCAN can give a metal moments that are too large, or that the real one lacks, and can choose the wrong order."], "caution": "Some of these results are doubtful; see the notes after them.", "structure": {"cell": {"a": 7.608, "b": 16.054, "c": 4.935}, "sites": [["Hf", "8j", 0.1217, 0.1418, 0], ["Cr", "8g", 0, 0.3089, 0.25], ["Cr", "8j", 0.2467, 0.4388, 0], ["Si", "4a", 0, 0, 0.25], ["Si", "8j", 0.0748, 0.5636, 0], ["Si", "8j", 0.2064, 0.7883, 0]], "relaxed_in": "r²SCAN", "starting_structure": "a calculated one from the Materials Project"}, "values": {"sites": {"Hf": {"Vzz_1e21_V_per_m2": -8.51, "asymmetry": 0.51, "isotope": "177Hf", "quadrupole_coupling_size_MHz": 693, "highest_NQR_line_MHz": 144}, "Cr1": {"Vzz_1e21_V_per_m2": -1.79, "asymmetry": 0.93, "Vzz_axis": "towards a neighbouring Cr", "isotope": "53Cr", "quadrupole_coupling_size_MHz": 6.49, "highest_NQR_line_MHz": 3.68}, "Cr2": {"Vzz_1e21_V_per_m2": -4.43, "asymmetry": 0.55, "Vzz_axis": "at 27° to its shortest bond (to Si)", "isotope": "53Cr", "quadrupole_coupling_size_MHz": 16.1, "highest_NQR_line_MHz": 8.44}, "Si1": {"Vzz_1e21_V_per_m2": 3.14, "asymmetry": 0.05}, "Si2": {"Vzz_1e21_V_per_m2": 4.6, "asymmetry": 0.55}, "Si3": {"Vzz_1e21_V_per_m2": 2.96, "asymmetry": 0.33}}}, "ground_state": {"method": "r²SCAN", "program": "dft", "energy_above_hull_meV_per_atom": 0, "magnetic_order": "antiferromagnetic"}, "notes_on_the_results": {"notes": ["By Löwdin's projections, Cr1's d orbitals hold 5.28 electrons, and dxy + dx²−y² − (dxz + dyz)/2 − dz² is +0.11, with z along the axis of Vzz; Cr2's d orbitals hold 5.35 electrons, and dxy + dx²−y² − (dxz + dyz)/2 − dz² is −0.14, with z along the axis of Vzz. These counts move charge from anions to cations, so they compare only between sites with like neighbours, and to about 0.03 electron. A positive imbalance makes Vzz more positive, but uneven p orbitals, which aren't counted, often outweigh it.", "At Hf, Si1, Si2 and Si3, a coarser mesh of k-points may change the gradient by up to a quarter, or by 0.04 × 10²¹ V/m² where it is small.", "Where the asymmetry is near 1, Vzz's sign and axis say little.", "The remaining notes are on the crystal's structure and ground state.", "In its magnetic order, a distortion shifts atoms by up to 0.03 Å, which is averaged out in the structure that is given."]}, "run_times": {"this_property": ["r²SCAN single point with electric field gradients, 2 runs (22 atoms, spin-polarised): 5.0 min (320 k-points) and 7.4 min (648 k-points) on 16 vCPUs (AMD EPYC).", "r²SCAN single point (22 atoms, 320 k-points, spin-polarised): 7.4 min on 16 vCPUs (Intel Xeon).", "Together these used 5.3 vCPU-hours."]}}